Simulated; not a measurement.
{"title": "Infrared bands of the groups that end fluorinated monoclinic HfO₂(-111), with 18.3 F per nm²", "sort": "a face's ending", "surface": "fluorinated monoclinic HfO₂(-111), with 18.3 F per nm²", "series": [{"series": "faces that are ended with F", "what_changes": "the surface", "here": "fluorinated monoclinic HfO₂(-111), with 18.3 F per nm²"}], "method": {"structures": "The slab was cut from the bulk crystal, with 3 trilayers, of which the lowest is held. Some of the top layer's O were each exchanged for two F, at places that were sought with the learned potential PET-MAD and ranked in r²SCAN+rVV10. That layer is an oxyfluoride, with about a quarter of the F below the surface. Its back has the same ending, which is held too. r²SCAN+rVV10 in our DFT code relaxed the slab. The periodic cell is 11.87 by 12.09 Å at 114°, with about 10 Å of vacuum along z. For this record each method relaxed all but the 48 held atoms again, in that same cell, by our quasi-Newton optimiser on VASP's forces, to 0.015 eV/Å unless a doubt says otherwise.", "dft": "Plane-wave PAW DFT in VASP 6.6.1, with a cutoff of 520 eV, the Γ point alone, Gaussian smearing of 0.01 eV, a dipole correction, and no spin unless a note says so. A value is r²SCAN+rVV10's unless it names another method.", "vibrations": "Each method's force constants are from central differences of its forces, at ±0.03 Å, or ±0.015 Å for an H on C, N, O, F or another H. Only the atoms whose positions are listed move: the top's ending groups, and usually the atoms that hold them. The others are held in place, and atoms that a translation of the slab relates share their constants.", "bands": "A band gathers nearby modes with one assignment, and gives their summed intensity and their mean wavenumber, weighted by the intensities of r²SCAN+rVV10's modes. Another method's modes, and those with every moving H replaced by D, are matched by overlap, and left out where that is poor. Modes under 300 cm⁻¹ aren't given, nor the slab's own, nor most that are dark because like groups move out of phase. A band's coupling is the kinetic energy that the held neighbours would have as free masses, as a share of its own. It's stated from 4%, where the band is less sure, and the band is left out from 8%, or from 30% for a ligand's own motion. Some that are given still lie among the slab's own phonons, and would mix with them.", "assignments": "Our code makes the assignments, by each bond's share of the potential energy and the bends' kinetic energies. Shares are rough for bends, and for bonds in a ring or a bridge, so a name with a share under half is unsure too. “On” lists a group's bonded neighbours, and a dash says nothing of a bond's order. Symmetric and antisymmetric compare a bridge's bonds to like atoms, and otherwise the like bonds of the atom that is named first. A skeletal bend changes the directions of the named atom's bonds to heavy atoms. Its share is scaled down above 1100 cm⁻¹, where such motion is mostly recoil. A force constant is the Cartesian one between the bond's two atoms, along the bond, and not a valence one.", "intensities": "An intensity is the usual double-harmonic one, per mole of cells, for only the named directions of the field. The normal one is from the slope of the whole cell's dipole, so it includes the slab's screening, and is that for a field in the vacuum. The in-plane one sums both directions, from PBEsol's Born charges by perturbation theory, with no dipole correction. These are rough on so few k-points, and what their sum misses zero by is taken off the slab's own heavy atoms."}, "known_errors": ["Against 27 measured bands of groups on oxides and nitrides, mostly as powders or films, r²SCAN+rVV10's wavenumbers (with anharmonicity for stretches of H, and otherwise harmonic) are a median 1.5% off, or 27 cm⁻¹, with 11 too high. 25 are within 6%, and the worst is 9% off. Of 24 differences of 20 cm⁻¹ or more between like bands, 19 have the right sign, and their median error is 60%. 2 more measured bands couldn't be matched with a calculated one. 1 hadn't finished, and couldn't turn the verdict. That missed our marks, which were a median of 2.5%, nine in ten within 6%, four signs in five, and differences to 50%.", "Intensities weren't checked on surfaces. In 21 measured bands of 8 small gases, r²SCAN+rVV10's are a median 18% off, and lie between 0.7 and 1.6 times the measured ones, which are themselves unsure by 10 to 20%.", "On 10 structures, letting one more shell of atoms move moved the bands above 1200 cm⁻¹ by a median of under 0.1% (at most 0.9%), and moved or split the lower ones by a median 0.7% (at most 7.4%). The former's intensities of over 10 km/mol changed by a median of under 1% (at most 87%).", "On 10 structures, a cutoff of 800 eV with finer grids (or on a metal a finer k-mesh and semicore shells) moved the bands above 1200 cm⁻¹ by a median 0.4% (at most 0.9%), and moved or split the lower ones by a median 0.2% (at most 2.1%). The former's intensities of over 10 km/mol changed by a median 3% (at most 25%).", "Wavenumbers are unscaled, and are for this one structure at rest, with its periodic images moving in phase. Overtones, Fermi resonances, line widths, temperature, other conformers and sites, and coupling to groups that are held are all left out."], "on_this_surface": {"moving_atoms": "Hf₁₂F₂₄", "modes_given": "21 of 108", "bands": [{"assignment": "Hf–F stretch of F on Hf", "at": "F127 F128 F129 F130 F131 F132", "modes": 6, "harmonic_per_cm": {"r²SCAN+rVV10": 659, "rev-vdW-DF2": 639, "PBEsol": 649}, "range_per_cm": [645, 677], "by_field_per_cm": {"normal": 677, "in_plane": 646}, "normal_intensity_km_per_mol": {"r²SCAN+rVV10": 230, "rev-vdW-DF2": 200, "PBEsol": 200}, "in_plane_intensity_km_per_mol": {"PBEsol": 310}, "bond_Å": {"r²SCAN+rVV10": 1.89, "rev-vdW-DF2": 1.9, "PBEsol": 1.89}, "force_constant_eV_per_Å2": 25.0}, {"assignment": "Hf–F stretch of F on two Hf", "at": "F118 F119 F120 F121 F122 F123 F124 F125 F126", "share_percent": 70, "mixed_with": "antisymmetric Hf–F stretch of F on three Hf (21%)", "modes": 9, "harmonic_per_cm": {"r²SCAN+rVV10": 547, "rev-vdW-DF2": 530, "PBEsol": 532}, "range_per_cm": [526, 565], "normal_intensity_km_per_mol": {"r²SCAN+rVV10": 58, "rev-vdW-DF2": 52, "PBEsol": 53}, "in_plane_intensity_km_per_mol": {"PBEsol": 590}, "bond_Å": {"r²SCAN+rVV10": 2.016, "rev-vdW-DF2": 2.027, "PBEsol": 2.016}, "force_constant_eV_per_Å2": 12.4}, {"assignment": "Hf–F stretch of F on two Hf", "at": "F118 F119 F120 F121 F122 F123 F124 F125 F126", "share_percent": 32, "mixed_with": "skeletal bend at Hf on four F and three O (24%); skeletal bend at Hf on three F and four O (18%)", "coupling_percent": 7, "modes": 3, "harmonic_per_cm": {"r²SCAN+rVV10": 382, "rev-vdW-DF2": 368, "PBEsol": 366}, "normal_intensity_km_per_mol": {"r²SCAN+rVV10": 9.3, "rev-vdW-DF2": 9.3, "PBEsol": 8.5}, "in_plane_intensity_km_per_mol": {"PBEsol": 140}, "bond_Å": {"r²SCAN+rVV10": 2.298, "rev-vdW-DF2": 2.3, "PBEsol": 2.294}}, {"assignment": "Hf–F stretch of F on three Hf", "at": "F115 F116 F117", "share_percent": 24, "mixed_with": "skeletal bend at Hf on four F and three O (19%); skeletal bend at Hf on five F and three O (15%)", "coupling_percent": 8, "modes": 3, "harmonic_per_cm": {"r²SCAN+rVV10": 357, "rev-vdW-DF2": 346, "PBEsol": 341}, "range_per_cm": [357, 361], "normal_intensity_km_per_mol": {"r²SCAN+rVV10": 0.0, "rev-vdW-DF2": 0.1, "PBEsol": 0.1}, "in_plane_intensity_km_per_mol": {"PBEsol": 310}, "bond_Å": {"r²SCAN+rVV10": 2.209, "rev-vdW-DF2": 2.225, "PBEsol": 2.217}, "force_constant_eV_per_Å2": 3.4}], "strongest_left_out_for_their_coupling": ["antisymmetric Hf–F stretch of F on three Hf", "antisymmetric Hf–F stretch of F on two Hf", "skeletal bend at Hf on five F and four O", "skeletal bend at Hf on four F and three O", "Hf–F stretch of F on two Hf"], "agreement": "rev-vdW-DF2's wavenumbers lie a mean 3.2% below r²SCAN+rVV10's, and it agrees on the order of 4 of 4 pairs of bands 20 to 200 cm⁻¹ apart. PBEsol's wavenumbers lie a mean 3.2% below r²SCAN+rVV10's, and it agrees on the order of 4 of 4 pairs of bands 20 to 200 cm⁻¹ apart.", "positions_Å": "F94 0.17 0.06 12.68; F95 6.43 3.73 12.68; F96 -6.10 -3.62 12.68; Hf97 -4.78 -1.92 12.84; Hf98 7.75 5.44 12.84; Hf99 1.49 1.76 12.83; F100 -6.38 1.22 13.06; F101 6.15 8.58 13.06; F102 -0.11 4.90 13.06; Hf103 4.44 3.29 13.32; Hf104 -1.82 -0.39 13.32; Hf105 -8.09 -4.07 13.32; Hf106 8.18 9.26 13.50; Hf107 -4.35 1.91 13.50; Hf108 1.91 5.58 13.50; Hf112 -1.41 3.31 13.78; Hf113 4.85 6.98 13.78; Hf114 -7.68 -0.37 13.78; F115 3.25 1.83 14.12; F116 -9.28 -5.53 14.12; F117 -3.01 -1.85 14.12; F118 -5.93 -1.55 14.44; F119 0.33 2.13 14.44; F120 6.60 5.81 14.44; F121 8.97 10.75 14.64; F122 -3.56 3.40 14.64; F123 2.71 7.07 14.64; F124 5.78 2.87 14.76; F125 -0.49 -0.81 14.76; F126 -6.75 -4.48 14.76; F127 -4.51 0.76 14.99; F128 8.02 8.11 14.99; F129 1.75 4.44 14.99; F130 5.17 7.51 15.57; F131 -1.10 3.83 15.57; F132 -7.36 0.16 15.57"}, "run_times": ["r²SCAN+rVV10 relaxation in VASP, after a rough warm-up in PBEsol, 2 runs (132 atoms): 1,172 to 6,742 s each on 32 vCPUs (AMD EPYC).", "r²SCAN+rVV10 force constants and dipole derivatives by finite differences in VASP, after a rough warm-up in PBEsol, 5 runs (132 atoms): 3,752 to 10,664 s each on 32 vCPUs (AMD EPYC, Intel Xeon).", "rev-vdW-DF2 relaxation in VASP, after a rough warm-up in PBEsol, 2 runs (132 atoms): 650 to 9,620 s each on 32 vCPUs (AMD EPYC).", "rev-vdW-DF2 force constants and dipole derivatives by finite differences in VASP, after a rough warm-up in PBEsol, 5 runs (132 atoms): 1,677 to 3,221 s each on 32 vCPUs (AMD EPYC, Intel Xeon).", "PBEsol relaxation in VASP, after a rough warm-up in PBEsol, 2 runs (132 atoms): 499 to 6,867 s each on 16 vCPUs (Intel Xeon).", "PBEsol force constants and dipole derivatives by finite differences in VASP, after a rough warm-up in PBEsol, 5 runs (132 atoms): 1,408 to 5,938 s each on 16 vCPUs (AMD EPYC, Intel Xeon).", "PBEsol Born charges by perturbation theory in VASP, after a rough warm-up in PBEsol (132 atoms): 8,183 s on 16 vCPUs (AMD EPYC)."]}